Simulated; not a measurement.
{"formula": "SrAgZn", "space_group": "P-6m2", "property": "relaxed structure and formation energy", "method": {"name": "r²SCAN", "program": "dft", "known_error": "On alloys and other crystals with few anions or none in our tests, it missed measured formation enthalpies by 0.05 eV per atom and volumes by 1.5% on average. Its competing phases and elements may have used any of our builds. Put on one zero, their energies agreed within 0.13 meV per atom in nine of ten, but about one magnetic run in fifty ended in another state."}, "notes": ["A learned potential took the relaxation's first steps, and DFT finished it. No distortion of lower symmetry was looked for, except any that an order of spins or orbitals brings, so the crystal may be unstable against one.", "The hull is built from a list of measured and predicted phases of these elements, in the same method. Most of those were relaxed by a learned potential and then loosely by DFT, which in a few left the potential's cell as it was.", "In our tests the cohesive energies of 22 transition metals missed by 0.4 eV per atom on average, and a compound carries its elements' errors in proportion.", "The states at the Fermi level are averaged over about 0.1 eV.", "The formation energy is relative to fcc Sr (ferromagnetic in r²SCAN, unlike the real metal; the moments lower that metal by about 8 meV per Sr atom), fcc Ag and hcp Zn."], "values": {"formation_energy_eV_per_atom": -0.267, "energy_above_hull_meV_per_atom": 10, "cohesive_energy_eV_per_atom": 2.31, "band_gap_eV": 0.0, "states_at_fermi_level_per_eV_per_atom": 0.57, "unenhanced_sommerfeld_coefficient_mJ_per_K2_per_mol_of_atoms": 1.35, "density_g_per_cm3": 5.56, "volume_Å3_per_atom": 25.95, "magnetic_order": "none", "dimensions_of_bonding": 3, "is_polar": false, "nearest_neighbours_Å": {"Ag–Zn": 2.65, "Sr–Ag": 3.4}, "neighbours": {"Sr": "6 Ag at 3.40 Å and 6 Zn at 3.40 Å", "Ag": "3 Zn at 2.65 Å and 6 Sr at 3.40 Å", "Zn": "3 Ag at 2.65 Å and 6 Sr at 3.40 Å"}, "lowest_mixture_of_other_formulas": [{"formula": "SrAg", "space_group": "Pnma", "share_of_atoms": 0.4, "formation_energy_eV_per_atom": -0.289, "structure_is_from": "the Materials Project"}, {"formula": "SrZn5", "space_group": "Pnma", "share_of_atoms": 0.4, "formation_energy_eV_per_atom": -0.26, "structure_is_from": "the Materials Project"}, {"formula": "SrAg2", "space_group": "Imma", "share_of_atoms": 0.2, "formation_energy_eV_per_atom": -0.287, "structure_is_from": "the Materials Project"}], "energy_above_that_mixture_meV_per_atom": 10}, "structure": {"cell": {"a": 4.591, "c": 4.265}, "sites": [["Sr", "1a", 0, 0, 0], ["Ag", "1d", "1/3", "2/3", 0.5], ["Zn", "1f", "2/3", "1/3", 0.5]], "relaxed_in": "r²SCAN", "before_relaxation": {"source": "a calculated one from the Alexandria database", "space_group": "P-6m2", "cell": {"a": 4.657, "c": 4.251}, "sites": [["Sr", "1a", 0, 0, 0], ["Ag", "1d", "1/3", "2/3", 0.5], ["Zn", "1f", "2/3", "1/3", 0.5]]}}, "notes_on_the_results": {"notes": ["Another structure of this formula, one built by analogy with a form of CaAgZn, in space group C2/m, lies 7 meV per atom above the crystal.", "No lower state came from starting with parallel spins."]}, "run_times": {"relaxation_and_ground_state": ["The learned potential PET-MAD, first guess at the structure, which DFT may not use (3 atoms): 19 s on 4 vCPUs (AMD EPYC).", "r²SCAN single point, 4 runs (3 atoms): from 6 s (8×8×8 k-mesh, light settings) to 13 s (8×8×8 k-mesh, spin-polarised, light settings) on 4 vCPUs (Intel Xeon), summing to 39 s.", "r²SCAN relaxation (3 atoms, 576 k-points, 5 steps): 11 s on 4 vCPUs (Intel Xeon).", "r²SCAN relaxation (3 atoms, 3,600 k-points, 6 steps): 7 s on 16 vCPUs (AMD EPYC).", "r²SCAN single point with band energies (3 atoms, 9×9×9 k-mesh, bands at 224 k-points): 13 s on 4 vCPUs (Intel Xeon).", "Together these used 7.3 vCPU-minutes."]}}